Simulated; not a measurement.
{"formula": "SrNb2V2O11", "space_group": "Cm", "property": "Bader charges", "method": {"name": "r²SCAN, with Bader's analysis of the density", "program": "our DFT code", "known_error": "In our tests on over 100 crystals, our DFT code's and VASP's mean charges of an element differed by 0.01 e in the median, and by about 0.3 e at most, in perchlorates, where our DFT code's match a calculation with all the electrons."}, "notes": ["Sites are numbered by element in the order of the structure's list, and are given only where an element's atoms differ by 0.05 e or more.", "A Bader charge is not an oxidation state: in a salt it's usually smaller, and in an alloy it also counts how the atoms share the space.", "Our own script averages the atoms' charges, and gives any maximum of the density on a bond between two like atoms of a non-metal or metalloid to those atoms.", "The remaining notes are on the crystal's structure and ground state.", "In our tests on thirteen oxides of pentavalent V, the gap in r²SCAN was from 13% narrower than the measured one to 30% wider, and more often wider."], "structure": {"cell": {"a": 9.524, "b": 5.552, "c": 9.503, "beta": 109.21}, "sites": [["Sr", "2a", 0, 0, 0], ["Nb", "2a", 0.0863, 0, 0.3896], ["Nb", "2a", 0.827, 0, 0.6116], ["V", "2a", 0.366, 0, 0.1851], ["V", "2a", 0.5735, 0, 0.8156], ["O", "2a", 0.2328, 0, 0.2717], ["O", "2a", 0.2718, 0, 1.0065], ["O", "2a", 0.5984, 0, -0.0058], ["O", "2a", 0.7466, 0, 0.7897], ["O", "2a", 0.9266, 0, 0.4685], ["O", "4b", 0.1918, 0.2505, 0.5165], ["O", "4b", 0.4746, 0.2593, 0.2262], ["O", "4b", 0.4743, 0.2592, 0.7444]], "relaxed_in": "r²SCAN", "starting_structure": "a calculated one from the Open Quantum Materials Database"}, "values": {"mean_charges_e": {"Sr": 1.7, "Nb": 2.95, "V": 2.28, "O": -1.11}, "charges_of_unlike_sites_e": {"O1": -1.12, "O2": -0.97, "O3": -0.96, "O4": -1.16, "O5": -1.12, "O6": -1.12, "O7": -1.16, "O8": -1.14}, "mean_basin_volumes_Å3": {"Sr": 17.3, "Nb": 9.0, "V": 7.7, "O": 16.5}}, "ground_state": {"method": "r²SCAN", "program": "our DFT code", "energy_above_hull_meV_per_atom": 0, "magnetic_order": "none"}, "notes_on_the_results": {"notes": ["The basins leave out 2% of the cell, where the density is under 0.001 electrons per bohr³."]}, "run_times": {"this_property": ["Our DFT code, r²SCAN single point with Bader charges (16 atoms, 192 k-points): 8 s on 16 vCPUs (AMD EPYC)."]}}